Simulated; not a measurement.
{"formula": "Ta2O5", "space_group": "Cm", "property": "quasiparticle band gap", "method": {"name": "G₀W₀ from r²SCAN, without phonons or spin–orbit coupling, but for the values that name the coupling", "program": "dft", "known_error": "In our tests on 47 oxides of early transition metals, G₀W₀ from r²SCAN was nearly always too wide: by 0.3 eV on average against ten band gaps, and by 1.2 against 37 edges of absorption. With Ti, V or Cr that is probably partly because our basis is incomplete."}, "notes": ["For the gap with spin–orbit coupling, each band edge is moved as the coupling moves it in r²SCAN.", "Excitons absorb light below this gap: by some tens of meV in a covalent semiconductor, by up to several tenths of an eV in an oxide, and by 1 to 4 eV where molecular ions or separate groups, such as NO₂⁻ or VO₄³⁻, hold them.", "The DFT code gives the quasiparticle levels, and our own scripts extrapolate them in plane waves and k-points and interpolate them onto a denser mesh of k-points.", "Coordinates of k are in the reciprocal axes of the conventional cell."], "caution": "The crystal's structure or ground state is in some doubt; see the notes after the results.", "structure": {"cell": {"a": 12.646, "b": 6.989, "c": 7.149, "beta": 121.84}, "sites": [["Ta", "2a", 0, 0, 0], ["Ta", "2a", 0.0483, 0, 0.5536], ["Ta", "2a", 0.4796, 0, 0.4523], ["Ta", "2a", 0.5438, 0, 0.0457], ["Ta", "4b", 0.2739, 0.2641, 0.0405], ["O", "2a", 0.0739, 0, 0.3191], ["O", "2a", 0.3158, 0, 0.161], ["O", "2a", 0.5091, 0, 0.7393], ["O", "2a", 0.5946, 0, 0.3662], ["O", "2a", 0.7285, 0, 0.1449], ["O", "2a", 0.8262, 0, 0.9457], ["O", "2a", 0.9562, 0, 0.7042], ["O", "4b", 0.1249, 0.208, 0.0603], ["O", "4b", 0.165, 0.1949, 0.737], ["O", "4b", 0.4238, 0.2005, 0.9943], ["O", "4b", 0.4255, 0.269, 0.3751]], "relaxed_in": "r²SCAN", "starting_structure": "a calculated one from the Materials Project"}, "values": {"band_gap_eV": 4.94, "gap_type": "indirect", "valence_top_at": "near k = (0.76, 0.03, −0.67)", "conduction_bottom_at": "near k = (0.01, 0.38, 0.5)", "least_direct_gap_eV": 5.02, "least_direct_gap_at": "near k = (0.02, 0.41, 0.49)", "numerical_error_eV": 0.08, "quasiparticle_weight_at_valence_top": 0.75, "quasiparticle_weight_at_conduction_bottom": 0.8, "gap_between_the_same_states_in_r²SCAN_eV": 3.61, "gap_between_the_same_states_with_bare_exchange_eV": 13.9, "band_gap_with_spin_orbit_eV": 4.89, "least_direct_gap_with_spin_orbit_eV": 4.97}, "measured": ["Measured on Ta2O5 (phase not stated): band gap 4.2 eV (300 K).", "Measured on Ta2O5 (Amm2): band gap 4.0 eV (powder, diffuse reflectance)."], "ground_state": {"method": "r²SCAN", "program": "dft", "energy_above_hull_meV_per_atom": 56, "band_gap_eV": 3.6, "band_gap_with_spin_orbit_eV": 3.56, "magnetic_order": "none"}, "notes_on_the_results": {"notes": ["On 16 k-points, with the screening and the empty bands cut off at 100 eV, G₀W₀'s gap is an unconverged 4.64 eV. Extrapolating the mesh, from 8 and 16 points, changes that by −0.02 eV. Extrapolating the basis, by runs with harder PAW files and cutoffs of up to 260 eV on a coarser mesh, and by a remainder that is fitted to higher cutoffs in small cells, changes it by +0.32 eV. An edge lies between the mesh's points, where the correction is interpolated. The numerical error is about ±0.08 eV, mostly from the basis.", "The remaining notes are on the crystal's structure and ground state.", "The crystal lies 56 meV per atom above another structure of this formula, one built by analogy with a form of Nb₂O₅, in space group C2/c.", "Another structure of this formula, one from the Materials Project in space group C2/m, lies 42 meV per atom below the crystal."]}, "run_times": {"this_property": ["G₀W₀@r²SCAN quasiparticle energies with their ground state, 3 runs (21 atoms): from 17 s (4 k-points, 693 bands, 100 eV screening cutoff) to 61 s (4 k-points, 782 bands, 105 eV screening cutoff) on 4 vCPUs (Intel Xeon), summing to 2.1 min.", "G₀W₀@r²SCAN quasiparticle energies with their ground state, 2 runs (21 atoms): 30 s (4 k-points, 1,418 bands, 165 eV screening cutoff) and 39 s (16 k-points, 693 bands, 100 eV screening cutoff) on 16 vCPUs (Intel Xeon).", "G₀W₀@r²SCAN quasiparticle energies with their ground state (21 atoms, 4 k-points, 2,681 bands, 260 eV screening cutoff): 58 s on 60 vCPUs (Intel Xeon).", "r²SCAN single point with band energies, 2 runs (21 atoms, 48 k-points): 24 s (bands at 4 k-points) and 30 s (bands at 3 k-points) on 4 vCPUs (Intel Xeon).", "r²SCAN+SOC single point with band energies (21 atoms, 48 k-points, with a search for the band edges over many further k-points): 41 s on 16 vCPUs (Intel Xeon).", "Together these used 99 vCPU-minutes."]}}